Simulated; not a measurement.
{"formula": "Zn2SeS", "space_group": "P3m1", "property": "lattice thermal conductivity", "of": {"temperature_K": 300}, "method": {"name": "the phonons' Boltzmann equation with three-phonon, four-phonon and isotope scattering, and wave-like tunnelling between branches, on forces from r²SCAN", "program": "The DFT code, phono3py 4.13 and FourPhonon 1.3, with our own scripts for the force constants", "known_error": "In our test of r²SCAN near 300 K on 44 crystals that are bonded in three dimensions, it lay typically 13% above single crystals' measured values and 50% above polycrystals', and one in ten was off by a factor of 2."}, "notes": ["Se and S are ordered here on sites with like surroundings, over which a real sample may mix them at random. The conductivity is the ordered model's. Scattering by disorder is left out, so the disordered alloy's may be several times lower, above all where it mixes unlike masses.", "The conductivity is a mean over directions, for the perfect lattice as it is at 0 K, whether or not that survives to this temperature.", "The force constants were fitted to the forces in 150 randomly displaced supercells, with Born charges found by perturbation theory with r²SCAN.", "The strongest bonds set the cubic forces' share, which says little of a loosely held atom.", "The carriers' medians are weighted by the heat that each mode carries, and that of the free path needn't be the product of the other two. These medians follow whichever modes still carry the heat, so more scattering can raise them.", "Branches are counted from the lowest at each wavevector.", "The phonons' mesh has 3,971 wavevectors, and a listed mode's share of the heat is that of all its equivalent wavevectors together. The modes nearest Γ also stand for the longer waves that the mesh misses, so their shares, and those of the lowest frequencies, depend on the mesh.", "The grains' walls are taken to scatter every phonon.", "Wavevectors q are in the reciprocal axes of the conventional cell.", "The remaining notes are on the crystal's structure and ground state.", "The gap in r²SCAN is typically 20 to 30% too narrow, by our tests."], "caution": "The crystal's structure or ground state is in some doubt; see the notes after the results.", "values": {"conductivity_W_per_m_K": 18, "conductivity_by_axis_W_per_m_K": {"a": 18, "b": 18, "c": 18}, "isotopically_pure_conductivity_W_per_m_K": 19, "conductivity_in_100_nm_grains_W_per_m_K": 6.7, "lattice_thermal_diffusivity_mm2_per_s": 9.7, "isochoric_heat_capacity_MJ_per_m3_K": 1.82, "heat_carriers": {"median_free_path_nm": 260, "median_speed_km_per_s": 2.4, "median_lifetime_ps": 84, "percent_of_heat_capacity_that_carries_half_the_heat": 0.65}, "frequency_below_which_heat_is_carried_cm-1": {"50%": 43, "90%": 88}, "percent_of_heat_by_frequency_cm-1": {"0 to 20": 12, "20 to 40": 36, "40 to 60": 23, "60 to 80": 16, "80 to 100": 6, "100 to 120": 3, "over 120": 4}, "percent_of_heat_by_branch": {"1": 30, "2": 32, "3": 24, "4": 4, "5": 9, "6": 1, "7 to 12": 0}, "modes_that_carry_the_most_heat": [{"branch": 3, "at": "q = (1/19, 0, 0)", "equivalent_wavevectors": 6, "frequency_cm-1": 26, "speed_km_per_s": 4.9, "lifetime_ps": 250, "percent_of_heat": 4.6}, {"branch": 3, "at": "q = (0, 1/19, 1/11)", "equivalent_wavevectors": 6, "frequency_cm-1": 34, "speed_km_per_s": 4.7, "lifetime_ps": 260, "percent_of_heat": 3.8}, {"branch": 2, "at": "q = (1/19, 0, 0)", "equivalent_wavevectors": 6, "frequency_cm-1": 13, "speed_km_per_s": 2.5, "lifetime_ps": 760, "percent_of_heat": 3.6}, {"branch": 3, "at": "q = (1/19, 0, 1/11)", "equivalent_wavevectors": 6, "frequency_cm-1": 33, "speed_km_per_s": 4.6, "lifetime_ps": 200, "percent_of_heat": 2.9}, {"branch": 2, "at": "q = (1/19, 0, 1/11)", "equivalent_wavevectors": 6, "frequency_cm-1": 20, "speed_km_per_s": 3.0, "lifetime_ps": 420, "percent_of_heat": 2.5}, {"branch": 1, "at": "q = (1/19, 0, 1/11)", "equivalent_wavevectors": 6, "frequency_cm-1": 18, "speed_km_per_s": 2.4, "lifetime_ps": 600, "percent_of_heat": 2.4}, {"branch": 2, "at": "q = (0, 1/19, 1/11)", "equivalent_wavevectors": 6, "frequency_cm-1": 20, "speed_km_per_s": 3.0, "lifetime_ps": 320, "percent_of_heat": 1.9}, {"branch": 1, "at": "q = (0, 1/19, 1/11)", "equivalent_wavevectors": 6, "frequency_cm-1": 17, "speed_km_per_s": 2.4, "lifetime_ps": 490, "percent_of_heat": 1.8}], "heat_capacity_weighted_anharmonic_linewidth_percent_of_frequency": 1.6, "cubic_forces_at_classical_thermal_displacements_percent_of_harmonic": 21, "four_phonon_percent_of_heat_carrying_phonons_scattering": 14, "tunnelling_percent_of_conductivity": 0}, "structure": {"cell": {"a": 3.903, "c": 6.411}, "sites": [["Zn", "1a", 0, 0, 0], ["Zn", "1b", "1/3", "2/3", 0.4775], ["Se", "1a", 0, 0, 0.6166], ["S", "1b", "1/3", "2/3", 0.1136]], "relaxed_in": "r²SCAN", "starting_structure": "a calculated one from the Open Quantum Materials Database"}, "ground_state": {"method": "r²SCAN", "program": "dft", "energy_above_hull_meV_per_atom": 16, "magnetic_order": "none"}, "notes_on_the_results": {"notes": ["The conductivity would be 17% higher without four-phonon scattering, and 2% lower in the relaxation-time approximation.", "Our own correction for the longest sound waves, which phono3py's mesh samples poorly, gives 12% of the conductivity.", "A separate calculation of its harmonic spectrum, by frozen waves, found no imaginary mode at its own wavevectors.", "The remaining notes are on the crystal's structure and ground state.", "Another structure of this formula, one from the Materials Project in space group P-4m2, lies 6 meV per atom below the crystal."]}, "run_times": {"this_property": ["Drawing of randomly displaced supercells: 1 s on 4 vCPUs (AMD EPYC).", "r²SCAN single point, 136 runs: from 10 s (16 atoms, 20 k-points) to 37 s (28 atoms, 15 k-points) on 4 vCPUs, summing to 49 min.", "r²SCAN single point, 18 runs: from 8 s (28 atoms, 18 k-points) to 21 s (32 atoms, 36 k-points) on 16 vCPUs, summing to 3.6 min.", "r²SCAN DFPT permittivity and Born charges with their ground state (4 atoms, 240 k-points, 240-point k-mesh for the density and further k-points of its own for the field's response): 21 s on 4 vCPUs (AMD EPYC).", "phono3py and FourPhonon, phonon Boltzmann transport with three-phonon scattering and randomly sampled four-phonon processes, after a fit of force constants to given forces (4 atoms, 3,971 three-phonon q-points): 6.1 min on 16 vCPUs (AMD EPYC).", "Together these used 5.9 vCPU-hours."]}}